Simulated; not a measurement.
{"material": "ScIr₂ on AlGaN₂(0001)", "family": "contacts to nitride semiconductors", "design": {"semiconductor": "AlGaN2", "face": "(0001)", "contact": "ScIr2"}, "name": "ScIr₂ on AlGaN₂(0001)", "semiconductor": "AlGaN2", "semiconductor_face": "(0001)", "contact": "ScIr2", "contact_structure": "relaxed from COD 2310175", "contact_space_group": "Fd-3m", "spin": "none, so any magnetic order is left out", "terminating_element": null, "segregated_element": null, "method": "Periodic cells of alternating semiconductor and contact, each with two interfaces and its own orientation of the contact, which takes the strain. The learned potential PET-MAD chose each cell's endings and arrangement. Our DFT code then relaxed all but the semiconductor's middle in r²SCAN (PAW, 480 eV). A barrier joins r²SCAN's Fermi level to the bulk's HSE06 band edges through the electrostatic potential in that middle, with spin–orbit coupling in the valence edge. It is the named face's, and the interface energy is the mean of that face's and the opposite one's. The interface energy is against the bulk semiconductor and the strained contact, whose strain energy is the learned potential's, at the chemical potentials given, which are in the middle of any range that is left free, and against the pure element for any added atoms. That with no reservoir has each cell at the potentials that favour it least, of those that the two crystals allow with the difference between the two mixed elements held as given. A relaxation has settled once its forces are under 0.12 eV/Å and the next step promises under 0.03 eV, or once they are under 0.35 eV/Å and two steps have gained under 0.03 eV.", "check_against_measurements": {"summary": "This method failed its comparison with measurements on such contacts. Against published electron barriers of 13 contacts on GaN and AlN, it was 1.16 eV off (root mean square), though studies of n-type and p-type layers differ by more than that among themselves. Within one study, the difference between two contacts was 1.00 eV off, which is worse than the 0.42 eV of predicting none. AlGaN₂, BN, most compounds and interface energies are unchecked. That comparison came before the search was made to favour stoichiometric faces, and a rerun of most of its cases was still worse than predicting none. The calculated gaps of GaN and AlN are 3.15 and 5.61 eV, against a measured 3.43 (Liu et al., MRS Proceedings) and 6.02 (Physical Review B 82, 075208, 2010). So these values are this method's, and aren't known to be a real contact's.", "properties": {}}, "notes": ["with one cell, the barrier is that of the arrangement found, and another search could give a different one", "across this face the ordered alloy is a stack of pure planes, and each face is tried with only three of its four endings, so which parent compound's layer the contact meets, and a surplus of up to a plane, needn't be a preference", "on this polar face the barrier is rough, as the potential's slope in the semiconductor's middle is followed in a straight line to the face", "every interface is clean and at 0 K; the search lets the outer 3 to 4 Å of each crystal mix, which for a reactive metal can take up most or all of the contact, as that may be only 11 Å thick", "the search is short and can miss the lowest arrangement, and the barriers have no image lowering or band bending", "the k-mesh is shifted to leave out the zone's centre, so states at a band's very edge aren't sampled; a negative barrier means that the Fermi level lies in the band, and its size is rough", "VASP supplied the band edges' small steps from the k-mesh to the true extrema, and the spin–orbit shift", "the two mixed elements' chemical potentials differ as the energies of formation of AlN and GaN do, or as nearly as the contact allows", "in choosing the cells, any more or less N than a stoichiometric face has was priced at whichever end of the semiconductor's range of chemical potentials favours it least", "AlGaN₂ is an ordered crystal, which stands for the alloy with equal parts", "the search could add or remove outer atoms, so the element that meets the contact needn't be the one that usually ends this face"], "electron_barrier_eV": 0.72, "hole_barrier_eV": 3.47, "hse06_band_gap_eV": 4.18, "interface_energy_J_per_m2": 1.0, "interface_energy_with_no_reservoir_J_per_m2": 1.38, "values_are": "means over the cells", "cells_without_a_result": 0, "barrier_standard_error_eV": 0.27, "barrier_standard_error_is": "from the 0.27 eV by which such a contact's cells usually scatter", "chemical_potentials_against_the_elements_eV": {"Al": -2.6, "Ga": -0.65, "N": -0.65, "Sc": -1.24, "Ir": -0.62}, "cells": [{"contact_face": "(111)", "contact_strains_percent": [4.7, 4.7], "area_angstrom2": 25.7, "formula": "Al12Ga14Ir12N26Sc7", "electron_barrier_eV": 0.72, "hole_barrier_eV": 3.47, "interface_energy_J_per_m2": 1.0, "rough_electron_barrier_at_the_opposite_face_eV": 2.12, "k_mesh": [6, 6, 1], "largest_force_eV_per_angstrom": 0.117, "relaxation_settled": true, "thickest_mixed_layer_angstrom": 0.0, "contact_atoms": 19, "contact_atoms_over_3.6_angstrom_from_the_semiconductors": 12, "structure_from_the_learned_potential": {"lattice_angstrom": [[0.0, 5.448, 0.0], [-4.718, -2.724, 0.0], [-1.727, -1.13, 35.541]], "species": ["Ir", "Ir", "Ir", "Sc", "Ir", "Sc", "N", "N", "N", "Ga", "Ga", "Ga", "N", "N", "N", "Al", "Al", "Al", "N", "N", "N", "Ga", "Ga", "Ga", "N", "N", "N", "Al", "Al", "Al", "N", "N", "N", "Ga", "Ga", "Ga", "N", "N", "N", "Al", "Al", "Al", "N", "N", "N", "Ga", "Ga", "Ga", "Al", "N", "N", "N", "Al", "Al", "N", "N", "Ga", "Ga", "Sc", "Ir", "Ir", "Ir", "Sc", "Ir", "Sc", "Ir", "Ir", "Ir", "Sc", "Ir", "Sc"], "cartesian_positions_angstrom": [[-0.758, 3.738, -14.715], [-2.998, 2.205, -14.583], [-0.639, 1.066, -14.327], [-2.978, -0.512, -12.933], [-1.568, 2.684, -12.43], [-4.543, 2.144, -12.364], [-3.158, 0.012, -10.717], [-1.571, 2.718, -10.43], [-4.709, 2.716, -10.414], [-4.667, -0.907, -9.872], [-1.614, -0.87, -9.856], [-3.139, 1.763, -9.814], [-4.707, -0.894, -7.907], [-1.592, -0.904, -7.902], [-3.139, 1.796, -7.88], [-0.003, 0.004, -7.335], [-1.568, 2.725, -7.32], [-3.148, -0.007, -7.286], [-3.147, -0.001, -5.41], [-0.003, 0.0, -5.441], [-1.572, 2.725, -5.433], [-4.722, -0.911, -4.756], [-1.57, 4.54, -4.757], [-3.148, 1.821, -4.76], [-4.718, -0.908, -2.798], [-1.573, 4.54, -2.798], [-3.145, 1.816, -2.798], [-3.145, 0.0, -2.226], [0.0, 0.0, -2.226], [-1.573, 2.724, -2.226], [-3.145, 0.0, -0.334], [0.0, 0.0, -0.334], [-1.573, 2.724, -0.334], [-4.718, -0.908, 0.334], [-1.573, 4.54, 0.334], [-3.145, 1.816, 0.334], [-4.718, -0.908, 2.3], [-1.573, 4.54, 2.3], [-3.145, 1.816, 2.3], [-3.145, 0.0, 2.872], [0.0, 0.0, 2.872], [-1.573, 2.724, 2.872], [-3.147, 0.001, 4.767], [-0.001, 0.002, 4.853], [-1.574, 2.724, 4.766], [-4.719, -0.86, 5.411], [-1.614, 4.517, 5.407], [-3.106, 1.794, 5.409], [-4.72, 2.722, 7.503], [-1.59, 4.529, 7.406], [-3.129, 1.807, 7.411], [-4.718, -0.89, 7.415], [-3.141, -0.001, 8.059], [-1.574, 2.729, 8.059], [-3.155, -0.0, 9.9], [-1.594, 2.715, 9.903], [-3.081, 1.722, 10.781], [-0.058, 1.961, 10.772], [-1.909, -1.103, 11.259], [-4.274, -2.383, 12.545], [-4.171, 0.435, 12.982], [-1.867, 1.694, 13.083], [-1.754, 4.349, 14.404], [-4.64, -1.157, 14.875], [-3.303, 1.612, 15.384], [-0.976, 0.063, 16.819], [-3.263, -1.455, 17.008], [-0.924, 2.736, 16.972], [-3.243, 1.369, 18.485], [-1.574, 4.34, 18.99], [-0.072, 1.362, 19.45]]}, "structure_relaxed_in_r2scan": {"lattice_angstrom": [[0.0, 5.448, 0.0], [-4.718, -2.724, 0.0], [-1.732, -1.187, 35.495]], "species": ["Ir", "Ir", "Ir", "Sc", "Ir", "Sc", "N", "N", "N", "Ga", "Ga", "Ga", "N", "N", "N", "Al", "Al", "Al", "N", "N", "N", "Ga", "Ga", "Ga", "N", "N", "N", "Al", "Al", "Al", "N", "N", "N", "Ga", "Ga", "Ga", "N", "N", "N", "Al", "Al", "Al", "N", "N", "N", "Ga", "Ga", "Ga", "Al", "N", "N", "N", "Al", "Al", "N", "N", "Ga", "Ga", "Sc", "Ir", "Ir", "Ir", "Sc", "Ir", "Sc", "Ir", "Ir", "Ir", "Sc", "Ir", "Sc"], "cartesian_positions_angstrom": [[-0.652, 3.655, -14.703], [-2.945, 2.294, -14.648], [-0.657, 1.012, -14.357], [-2.925, -0.525, -12.903], [-1.598, 2.726, -12.43], [-4.498, 2.171, -12.381], [-3.157, 0.012, -10.7], [-1.577, 2.72, -10.389], [-4.711, 2.708, -10.406], [-4.677, -0.904, -9.882], [-1.616, -0.883, -9.858], [-3.133, 1.765, -9.812], [-4.702, -0.896, -7.891], [-1.591, -0.898, -7.878], [-3.143, 1.796, -7.861], [-0.004, 0.005, -7.338], [-1.566, 2.726, -7.33], [-3.147, -0.006, -7.287], [-3.147, -0.0, -5.4], [-0.001, 0.001, -5.431], [-1.57, 2.724, -5.426], [-4.721, -0.911, -4.763], [-1.569, 4.539, -4.766], [-3.146, 1.821, -4.767], [-4.718, -0.908, -2.798], [-1.573, 4.54, -2.798], [-3.145, 1.816, -2.798], [-3.145, 0.0, -2.226], [0.0, 0.0, -2.226], [-1.573, 2.724, -2.226], [-3.145, 0.0, -0.334], [0.0, 0.0, -0.334], [-1.573, 2.724, -0.334], [-4.718, -0.908, 0.334], [-1.573, 4.54, 0.334], [-3.145, 1.816, 0.334], [-4.718, -0.908, 2.3], [-1.573, 4.54, 2.3], [-3.145, 1.816, 2.3], [-3.145, 0.0, 2.872], [0.0, 0.0, 2.872], [-1.573, 2.724, 2.872], [-3.144, -0.002, 4.768], [-0.0, 0.001, 4.772], [-1.571, 2.723, 4.768], [-4.717, -0.902, 5.427], [-1.577, 4.536, 5.425], [-3.139, 1.812, 5.421], [-4.713, 2.719, 7.843], [-1.571, 4.541, 7.396], [-3.139, 1.812, 7.387], [-4.72, -0.908, 7.399], [-3.142, -0.002, 8.021], [-1.577, 2.729, 8.022], [-3.179, -0.002, 9.856], [-1.626, 2.715, 9.859], [-3.194, 1.754, 10.67], [-0.091, 1.907, 10.667], [-1.914, -1.092, 11.17], [-4.384, -2.399, 12.477], [-4.274, 0.378, 12.909], [-1.988, 1.654, 12.983], [-1.789, 4.269, 14.372], [-4.765, -1.336, 14.77], [-3.374, 1.597, 15.321], [-1.012, 0.191, 16.863], [-3.363, -1.145, 16.903], [-1.027, 2.863, 16.779], [-3.263, 1.391, 18.408], [-1.653, 4.159, 18.904], [-0.102, 1.351, 19.378]]}}], "notes_on_the_results": {"notes": ["the search could add or remove atoms at the chemical potentials given, as if from a reservoir, and the interface energy includes what that gained; had the two crystals been their only source, with pure elements left over or the alloy's proportions shifted, the same cells would give 1.38 J/m², or less if those elements reacted in turn"]}, "run_times": ["structure search with the learned potential PET-MAD (71 atoms): 589 s on 16 vCPUs (AMD EPYC).", "r²SCAN relaxation in our DFT code (71 atoms): 123 s on 16 vCPUs (AMD EPYC).", "r²SCAN single point in our DFT code (71 atoms): 281 s on 16 vCPUs (Intel Xeon)."]}